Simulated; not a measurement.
{"formula": "InGa3", "space_group": "P6_3/mmc", "property": "plasma frequency and Fermi velocity", "method": {"name": "r²SCAN", "program": "The DFT code and BoltzTraP2 26.3.1", "known_error": "In our tests on 28 metals, its plasma frequencies missed the measured ones by 13% in the median and were mostly too high, most of all in the magnets Fe and FeSn, at 1.7 and 2.6 times the measured."}, "notes": ["BoltzTraP2 interpolated the bands from 4347 irreducible k-points. The sums over the Fermi surface are at 300 K, without spin–orbit coupling. The plasma frequency is Drude's, unscreened. All electrons are taken to have one mean free path λ, which isn't calculated. Correlations that make electrons heavier are left out."], "caution": "The crystal's structure or ground state is in some doubt; see the notes after the results.", "structure": {"cell": {"a": 6.222, "c": 4.841}, "sites": [["In", "2c", "1/3", "2/3", 0.25], ["Ga", "6h", 0.8432, 0.6864, 0.25]], "relaxed_in": "r²SCAN", "starting_structure": "a calculated one from the Alexandria database"}, "values": {"plasma_frequency_eV": 10.17, "rms_fermi_velocity_1e5_m_per_s": 14.3, "resistivity_times_mean_free_path_1e-16_ohm_m2": 7.02, "lowest_plasma_frequency_eV": 9.44, "highest_plasma_frequency_eV": 11.48, "resistivity_times_mean_free_path_along_best_axis_1e-16_ohm_m2": 5.6, "resistivity_times_mean_free_path_along_worst_axis_1e-16_ohm_m2": 8.04}, "ground_state": {"method": "r²SCAN", "program": "dft", "energy_above_hull_meV_per_atom": 150, "magnetic_order": "none"}, "notes_on_the_results": {"notes": ["The plasma frequency is 9.44 eV in the ab plane and 11.48 along c, with a root mean square of 10.17. On their own k-mesh, these sums have 0.39 states per eV and atom at the Fermi level.", "The resistivity times λ is 8.04 × 10⁻¹⁶ Ω m² in the ab plane and 5.60 along c, with a harmonic mean of 7.02.", "The remaining notes are on the crystal's structure and ground state.", "Started from a learned potential's guess instead, DFT relaxes the crystal into another form, with space group P6_3/mmc and 21.03 Å³ per atom, which is 3 meV per atom lower.", "Another structure of this formula, one from Alexandria in space group Cmcm, lies 74 meV per atom below the crystal."]}, "run_times": {"this_property": ["r²SCAN single point with band energies, 2 runs (8 atoms, 392 k-points): 8 s (bands at 60 k-points) and 11 s (bands at 128 k-points) on 4 vCPUs (AMD EPYC).", "r²SCAN single point with band energies, 10 runs (8 atoms, 392 k-points): from 6 s (bands at 320 k-points) to 64 s (bands at 1,700 k-points) on 16 vCPUs, summing to 3.5 min.", "BoltzTraP2, band interpolation and Boltzmann transport, 5 runs (8 atoms): from 12 s (7 bands, 60 irreducible k-points) to 35 s (8 bands, 1,700 irreducible k-points) on 4 vCPUs (Intel Xeon), summing to 89 s.", "BoltzTraP2, band interpolation and Boltzmann transport (8 atoms, 8 bands, 4,347 irreducible k-points): 2.9 min on 32 vCPUs (AMD EPYC).", "Together these used 2.6 vCPU-hours."]}}